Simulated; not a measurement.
{"formula": "BaCa2WN4", "space_group": "Pmn2_1", "property": "spontaneous polarisation and its reversal", "method": {"name": "r²SCAN, by the Berry phase along a path from a relaxed non-polar structure, at 0 K", "program": "The DFT code, with our own scripts for that structure, the path, the branch and the barrier", "known_error": "In our tests on 22 ferroelectric phases, the polarisation at 0 K was typically 28% from the one measured at finite temperature and usually too high, by half or more in all five with barriers under 5 meV per atom. At worst it was 6.6 times the measured one in SrBi₂Ta₂O₉ and 3.5 times in Sn₂P₂S₆, or 1.9 and 2.3 times other published values, which we took up only after seeing those misses. No measurement tests the barrier or the field."}, "notes": ["The polarisation is the change from the reference, a non-polar structure halfway to the reversed crystal, on the one branch that the Berry phase follows over 10 points of a path from there to the crystal, which are interpolated and not relaxed. It is the charge that this route carries, and one that moves other atoms, or turns whole molecules, can give another size or the opposite sign.", "The reference was relaxed with its symmetry held, and is given with its own axes, origin and order of sites.", "The reference is the top of the path. Another route could be easier.", "The ideal field comes from the path's steepest slope of the energy against the polarisation, with the whole crystal turning over at once. Real crystals switch at far lower fields, by moving the walls between domains, if they don't break down first.", "Of four far references that were found, DFT was given only the two that a learned potential, PET-OMat, chose after relaxing each itself. No value here is the potential's.", "References were sought only in the crystal's primitive cell. An antipolar order that needs a larger cell wasn't tried, and could lie far lower, even below the crystal.", "The values leave out spin–orbit coupling.", "The remaining notes are on the crystal's structure and ground state.", "The gap in r²SCAN is typically 20 to 30% too narrow, by our tests."], "caution": "Some of these results are doubtful; see the notes after them.", "structure": {"cell": {"a": 7.958, "b": 6.322, "c": 5.859}, "sites": [["Ba", "2a", 0, 0.1558, 0], ["Ca", "4b", 0.2452, 0.3281, 0.4891], ["W", "2a", 0, 0.8058, 0.4744], ["N", "2a", 0, 0.102, 0.5149], ["N", "2a", 0, 0.766, 0.1588], ["N", "4b", 0.195, 0.6808, 0.5943]], "relaxed_in": "r²SCAN", "starting_structure": "a calculated one from the Alexandria database"}, "values": {"spontaneous_polarisation_μC_per_cm2": 83.0, "switching_barrier_upper_bound_meV_per_atom": 166, "polar_well_depth_upper_bound_meV_per_atom": 166, "ideal_switching_field_upper_bound_MV_per_cm": 46.7, "its_components_along_the_axes_μC_per_cm2": {"c": -83.0}, "quanta_between_branches_μC_per_cm2": {"c": 31.8}, "shifts_along_the_polarisation_Å": {"Ba": 0.53, "Ca": 0.59, "W": 0.68, "N1": 0.44, "N2": -0.4, "N3": -0.02}, "reference_band_gap_eV": 1.26, "reference_energy_above_the_crystal_meV_per_atom": 166, "reference_structure": {"space_group": "Pmmn", "origin_choice": 2, "cell": {"a": 4.563, "b": 9.439, "c": 5.866}, "sites": [["Ba", "2a", 0.25, 0.25, 0.1901], ["Ca", "4e", 0.25, 0.0102, 0.764], ["W", "2b", 0.25, 0.75, 0.3226], ["N", "2a", 0.25, 0.25, 0.6755], ["N", "2b", 0.25, 0.75, 0.6356], ["N", "4e", 0.25, 0.5682, 0.1796]]}}, "ground_state": {"method": "r²SCAN", "program": "dft", "energy_above_hull_meV_per_atom": 44, "magnetic_order": "none"}, "notes_on_the_results": {"notes": ["The shifts of the crystal's sites run from the reference to the crystal, and are measured from the mean of the N atoms. The largest shift in any direction is 1.11 Å, of Ba.", "The path has a gap at every point that was calculated.", "The search went on to far references, which take a large shear, or a shift of over 1.2 Å for some atom or 0.56 Å as a root mean square. Their paths' values are printed only for comparison, since a real crystal may well not switch by so long a route.", "A far one, in space group C222_1, lies 340 meV per atom above the crystal. Its unrelaxed path's barrier is 438 meV per atom, and it carries 19.3 μC/cm².", "A far one, in space group C222_1, lies 251 meV per atom above the crystal. Its unrelaxed path's barrier is 494 meV per atom, and it carries 19.3 μC/cm².", "The remaining notes are on the crystal's structure and ground state.", "The crystal lies 44 meV per atom above another structure of this formula, one from the Materials Project in space group Pbca."]}, "run_times": {"this_property": ["r²SCAN relaxation, 5 runs (16 atoms): from 9 s (24 k-points, 2 steps) to 65 s (32 k-points, 11 steps) on 4 vCPUs, summing to 3.0 min.", "r²SCAN relaxation (16 atoms, 54 k-points, 2 steps): 11 s on 16 vCPUs (Intel Xeon).", "r²SCAN single point, 3 runs (16 atoms): from 11 s (144 k-points) to 37 s (90 k-points) on 4 vCPUs, summing to 84 s.", "r²SCAN single point with band energies, 3 runs (16 atoms): from 16 s (24 k-points, bands at 52 k-points) to 21 s (36 k-points, bands at 79 k-points) on 16 vCPUs (Intel Xeon), summing to 54 s.", "r²SCAN single point with band energies, 3 runs (16 atoms): from 15 s (36 k-points, bands at 19 k-points) to 24 s (75 k-points, bands at 4 k-points) on 4 vCPUs (Intel Xeon), summing to 54 s.", "r²SCAN single point with Berry-phase polarisation, 12 runs (16 atoms, 168 k-points): 27 to 56 s each on 4 vCPUs (Intel Xeon), summing to 7.4 min.", "r²SCAN single point with Berry-phase polarisation, 21 runs (16 atoms, 6×6×6 k-mesh): 12 to 67 s each on 16 vCPUs, summing to 9.8 min.", "The learned potential PET-OMat, screening of polarisation-switching paths (16 atoms, 4 paths): 28 s on 4 vCPUs (AMD EPYC).", "Together these used 3.8 vCPU-hours."]}}